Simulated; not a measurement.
{"formula": "Sc2Rh4Ir2B", "space_group": "I4/mmm", "property": "electric field gradients and quadrupole couplings", "method": {"name": "r²SCAN", "program": "dft", "known_error": "These runs use's own PAW data, which differ from the ground state's."}, "notes": ["The gradients are for atoms at rest. Vzz is the tensor's principal value of largest size. A coupling is the size of eQVzz/h, for the isotope's tabulated quadrupole moment Q (Stone, IAEA, INDC(NDS)-0833, 2021).", "Spin–orbit coupling is left out, which can move the gradients at and beside Ir. In our tests it moved some heavy elements' by next to nothing, and Bi's in Bi₂Se₃ by over half."], "caution": "Some of these results are doubtful; see the notes after them.", "values": {"sites": {"Sc": {"Vzz_1e21_V_per_m2": 0.82, "asymmetry": 0.0, "isotope": "45Sc", "quadrupole_coupling_size_MHz": 4.37, "highest_NQR_line_MHz": 0.937}, "Rh": {"Vzz_1e21_V_per_m2": -3.72, "asymmetry": 0.58}, "Ir": {"Vzz_1e21_V_per_m2": -16.0, "asymmetry": 0.0, "Vzz_axis": "along c (towards a neighbouring B)", "isotope": "191Ir", "quadrupole_coupling_size_MHz": 317, "highest_NQR_line_MHz": 158}, "B": {"Vzz_1e21_V_per_m2": -0.39, "asymmetry": 0.0, "isotope": "11B", "quadrupole_coupling_size_MHz": 0.386, "highest_NQR_line_MHz": 0.193}}}, "structure": {"cell": {"a": 5.645, "c": 7.975}, "sites": [["Sc", "4d", 0, 0.5, 0.25], ["Rh", "8h", 0.259, 0.259, 0], ["Ir", "4e", 0, 0, 0.2583], ["B", "2a", 0, 0, 0]], "relaxed_in": "r²SCAN", "starting_structure": "a calculated one from the Alexandria database"}, "ground_state": {"method": "r²SCAN", "program": "dft", "energy_above_hull_meV_per_atom": 0, "magnetic_order": "none"}, "notes_on_the_results": {"notes": ["By Löwdin's projections in the DFT code, Ir's d orbitals hold 7.96 electrons, and dxy + dx²−y² − (dxz + dyz)/2 − dz² is +0.23, with z along the axis of Vzz. These counts move charge from anions to cations, so they compare only between sites with like neighbours, and to about 0.03 electron. A positive imbalance makes Vzz more positive, but uneven p orbitals, which aren't counted, often outweigh it.", "The gradient at Ir is less sure than the known error says.", "At Sc, Rh and B, a coarser mesh of k-points may change the gradient by up to a quarter, or by 0.04 × 10²¹ V/m² where it is small."]}, "run_times": {"this_property": ["r²SCAN single point with electric field gradients (9 atoms, 15×15×15 k-mesh): 70 s on 4 vCPUs (Intel Xeon).", "r²SCAN single point with electric field gradients on a coarser k-mesh as a check (9 atoms, 11×11×11 k-mesh): 56 s on 4 vCPUs (Intel Xeon).", "r²SCAN single point (9 atoms, 9×9×9 k-mesh): 19 s on 4 vCPUs (AMD EPYC).", "Together these used 9.7 vCPU-minutes."]}}